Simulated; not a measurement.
{"formula": "Na3Sc3TiS8", "space_group": "R-3m", "property": "refractive index and optical absorption", "method": {"name": "r²SCAN by independent particles, moved to HSE06's gap, without excitons, local fields, phonons or spin–orbit coupling", "program": "dft", "known_error": "In our tests on 54 crystals with direct gaps over 1.2 eV, it missed the refractive index measured below the gap by 3% on average, while Abbe numbers were about a quarter too high, and absorption near the edge was often only half the measured."}, "notes": ["The onsets share the error of HSE06's gap. In our tests on 150 semiconductors to which it gave 1 to 4 eV, HSE06 missed the measured gap by 0.3 eV on average, and was up to about 1 eV too narrow in ionic ones.", "The remaining notes are on the crystal's structure and ground state.", "The gap in r²SCAN is typically 20 to 30% too narrow, by our tests."], "caution": "Some of these results are doubtful; see the notes after them.", "structure": {"cell": {"a": 7.383, "c": 19.965}, "sites": [["Na", "9d", 0.5, 0, 0.5], ["Sc", "9e", 0.5, 0, 0], ["Ti", "3a", 0, 0, 0], ["S", "6c", 0, 0, 0.2609], ["S", "18h", 0.1597, 0.8403, 0.0696]], "relaxed_in": "r²SCAN", "starting_structure": "a calculated one from the Alexandria database"}, "values": {"refractive_index_at_long_wavelengths": 2.49, "electronic_permittivity": 6.18, "refractive_index_at_589_nm": 2.95, "refractive_index_at_589_nm_by_polarisation": {"across c": 3.17, "along c": 2.48}, "birefringence_at_long_wavelengths": 0.288, "birefringence_at_589_nm": 0.682, "abbe_number": null, "onset_of_direct_absorption_at_1_per_μm_eV": 2.05, "onset_above_band_gap_eV": 0.06, "onset_of_direct_absorption_at_10_per_μm_eV": 2.65, "direct_absorption_at_589_nm_per_μm": 2.8, "efficiency_of_an_ideal_solar_cell_0.5_μm_thick_by_direct_absorption_percent": 21.2}, "ground_state": {"method": "r²SCAN", "program": "dft", "energy_above_hull_meV_per_atom": 11, "magnetic_order": "none"}, "notes_on_the_results": {"notes": ["Every transition is moved up by 0.71 eV, which makes the least direct gap 1.99 eV, as in HSE06. That is also its band gap.", "The transition across r²SCAN's least direct gap, at Γ, is weak: its Kane energy 2|p|²/m is 0.05 eV, as a mean over polarisations (0.08 across c and 0.00 along c). That is summed over the 2 transitions within about 0.03 eV of the lowest. The first transition at that point whose mean Kane energy is 1 eV or more lies 1.05 eV higher.", "Some polarisation reaches 1 per μm at 2.04 eV, and at 2.42 eV all of them do, a spread of 0.38 eV. By axis, it is first reached at 2.04 eV across c and 2.42 eV along c.", "Up to 9 eV, the mean ε₂, smoothed by 0.1 eV, has peaks of 5.5 at 3.3 eV, 6.2 at 4.3 eV, 5.8 at 5.1 eV and 8.0 at 6.0 eV.", "Light of 589 nm lies above the direct gap, so the index there is the real part of a complex one, which we haven't tested and which can change fast with the wavelength. The mean index rises by 0.1203 from 656 to 486 nm, for an Abbe number of 16.3, which doesn't count, since the crystal absorbs at or near those wavelengths.", "Sunlight (AM1.5G) offers 14.8 mA/cm² above the band gap of 1.99 eV, of which a film 500 nm thick on a mirror, with no reflection at its front, absorbs 13.7. With only the radiative loss of a perfect absorber with that gap, a film's efficiency would be 21.2%."]}, "run_times": {"this_property": ["HSE06 single point (15 atoms, 4×4×4 k-mesh): 21 s on 16 vCPUs (Intel Xeon).", "r²SCAN single point with independent-particle optics (15 atoms, 4×4×4 k-mesh, 140 bands, k·p interpolation between the k-points): 60 s on 4 vCPUs (Intel Xeon).", "r²SCAN single point with independent-particle optics (15 atoms, 4×4×4 k-mesh, 1 k-point for the optics, 42 empty bands): 22 s on 4 vCPUs (Intel Xeon).", "Together these used 11 vCPU-minutes."]}}